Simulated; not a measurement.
{"formula": "BaSr3Co4O12", "space_group": "P1", "property": "magnetic ground state among collinear orders", "method": {"name": "r²SCAN+U (U = 2.3 eV on Co)", "program": "dft", "known_error": "On oxides and halides with a U in our tests, it told rightly whether a magnet has a net moment or is an antiferromagnet in 158 of 184, missed measured ordered moments by 0.3 μB on average, and gave an order to 10 of 11 that really have none. Its competing phases and elements may have used one too. Put on one zero, their energies agreed within 0.13 meV per atom in nine of ten, but about one magnetic run in fifty ended in another state."}, "notes": ["The moments are spins alone, and a site's is that within a sphere whose radius is about 0.4 of its atom's shortest bond.", "A label such as Co4 counts that element's sites, in the structure's order.", "In our tests on oxides, the gap in r²SCAN with a U missed measured ones by 0.5 eV on average, and was about as often too wide as too narrow.", "With a U, an order of the d orbitals can distort a crystal far more than it really does."], "caution": "Some of these results are doubtful; see the notes after them.", "values": {"magnetic_order": "antiferromagnetic", "kind_of_order_is_decided_in_this_method": false, "net_moment_μB_per_formula_unit": 0.0, "site_moments_μB": {"Co4": [0.93, -0.93], "Co2": [0.93, -0.93], "Co3": [0.93, -0.93], "Co1": [0.92, -0.92], "O7": [0.09, -0.09], "O3": [0.07, -0.07], "O12": [0.11, -0.11], "O4": [0.08, -0.08], "O10": [0.05, -0.05], "O9": [0.07, -0.07], "O6": [0.06, -0.06], "O5": [0.04, -0.04], "O1": [0.09, -0.09]}, "list_of_orders": [{"order": "the ground state's order (spins opposed in all of the Co2–Co4 pairs at 2.42 Å, all of the Co1–Co3 pairs at 2.42 Å, half of the Co1–Co2 pairs at 5.44 Å and half of the Co3–Co4 pairs at 5.58 Å)", "energy_meV_per_magnetic_atom": -2.1}, {"order": "spins opposed in none of the Co2–Co4 pairs at 2.42 Å, all of the Co1–Co3 pairs at 2.42 Å, half of the Co1–Co2 pairs at 5.44 Å and half of the Co3–Co4 pairs at 5.58 Å", "energy_meV_per_magnetic_atom": -1.6}, {"order": "spins opposed in all of the Co2–Co4 pairs at 2.42 Å, none of the Co1–Co3 pairs at 2.42 Å, half of the Co1–Co2 pairs at 5.44 Å and half of the Co3–Co4 pairs at 5.58 Å", "energy_meV_per_magnetic_atom": -1.3}, {"order": "parallel spins", "energy_meV_per_magnetic_atom": 0}]}, "structure": {"cell": {"a": 4.857, "b": 5.493, "c": 9.395, "alpha": 90.08, "beta": 90.67, "gamma": 90.04}, "sites": [["Ba", "1a", 0, 0, 0], ["Sr", "1a", 0.012, 0.5001, 0.5017], ["Sr", "1a", 0.5037, 0.4987, 0.1692], ["Sr", "1a", 0.5166, 0.9993, 0.6674], ["Co", "1a", 0.1764, 0.4996, 0.8305], ["Co", "1a", 0.3529, 0.9996, 0.3406], ["Co", "1a", 0.6764, 0.4997, 0.8301], ["Co", "1a", 0.8534, 0.9999, 0.3404], ["O", "1a", 0.0954, 0.2273, 0.2662], ["O", "1a", 0.1058, 0.7722, 0.2661], ["O", "1a", 0.1191, 0, 0.4922], ["O", "1a", 0.4083, 0.4997, 0.6797], ["O", "1a", 0.4327, 0.7234, 0.908], ["O", "1a", 0.4354, 0.2757, 0.9077], ["O", "1a", 0.5892, 0.0004, 0.1886], ["O", "1a", 0.6084, 0.2252, 0.4153], ["O", "1a", 0.6175, 0.7742, 0.4149], ["O", "1a", 0.9144, 0.7223, 0.752], ["O", "1a", 0.9173, 0.2769, 0.7519], ["O", "1a", 0.9367, 0.5, 0.9827]], "relaxed_in": "r²SCAN+U (U = 2.3 eV on Co)", "starting_structure": "a calculated one from the Alexandria database"}, "ground_state": {"method": "r²SCAN+U", "program": "dft", "energy_above_hull_meV_per_atom": 8}, "notes_on_the_results": {"notes": ["By their coarse meshes of k-points, the list's energies can be several meV off.", "The crystal's structure is within 0.1 Å of space group Pm.", "The crystal's relaxation began in space group Pm with 20 atoms in the primitive cell, and didn't keep that symmetry.", "The magnetic order is undecided, since the lowest states are too close to rank with confidence. One of them has a net moment of 2.0 μB per formula unit, and the values are for another. Spins are opposed in all of the Co1–Co3 pairs at 2.43 Å and in all of the Co2–Co4 pairs at 2.43 Å.", "This is the lowest state found from 44 collinear starts. The list's distances and energies, per Co, are from rougher runs with fewer k-points, on the structure relaxed from parallel spins. With the two compared states relaxed and with the full k-points, this state lies 3.1 meV per Co below parallel spins. In the rougher runs, an opposed order at −1.0 meV per Co has a gap in r²SCAN+U that is 0.11 eV wider than parallel spins'. The list leaves out further states, from −1.2 up.", "The electrons with a U may settle in several states, and this is the lowest that a search found in this cell. The orbitals with a U have less symmetry than the starting structure, and the atoms were free to follow. A run that starts from free atoms' orbitals, with high parallel spins, ends instead in another insulating state. That lies 4 meV per atom above the lowest state that a search of the orbitals finds, with both on a starting guess that a learned potential had relaxed and DFT hadn't."]}}